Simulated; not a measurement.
{"formula": "HgTl2Pb2", "space_group": "I4/mmm", "property": "electric field gradients and quadrupole couplings", "method": {"name": "r²SCAN", "program": "dft", "known_error": "These runs use's own PAW data, which differ from the ground state's."}, "notes": ["The gradients are for atoms at rest. Vzz is the tensor's principal value of largest size. A coupling is the size of eQVzz/h, for the isotope's tabulated quadrupole moment Q (Stone, IAEA, INDC(NDS)-0833, 2021).", "Spin–orbit coupling is left out, which can move the gradients at and beside Hg, Tl and Pb. In our tests it moved some heavy elements' by next to nothing, and Bi's in Bi₂Se₃ by over half."], "caution": "Some of these results are doubtful; see the notes after them.", "structure": {"cell": {"a": 3.586, "c": 23.221}, "sites": [["Hg", "2a", 0, 0, 0], ["Tl", "4e", 0, 0, 0.4059], ["Pb", "4e", 0, 0, 0.2013]], "relaxed_in": "r²SCAN", "starting_structure": "a calculated one from the Alexandria database"}, "values": {"sites": {"Hg": {"Vzz_1e21_V_per_m2": -2.18, "asymmetry": 0.0, "Vzz_axis": "along c", "isotope": "201Hg", "quadrupole_coupling_size_MHz": 20.4, "highest_NQR_line_MHz": 10.2}, "Tl": {"Vzz_1e21_V_per_m2": 1.24, "asymmetry": 0.0}, "Pb": {"Vzz_1e21_V_per_m2": -10.3, "asymmetry": 0.0}}}, "ground_state": {"method": "r²SCAN", "program": "dft", "energy_above_hull_meV_per_atom": 8, "magnetic_order": "none"}, "notes_on_the_results": {"notes": ["At Hg, a coarser mesh of k-points changes the gradient by 11%.", "At Tl and Pb, a coarser mesh of k-points may change the gradient by up to a quarter, or by 0.04 × 10²¹ V/m² where it is small.", "We haven't compared a gradient at Hg, Tl and Pb with measurement, so the known error doesn't cover it."]}, "run_times": {"this_property": ["r²SCAN single point with electric field gradients (5 atoms, 3,125 k-points): 58 s on 4 vCPUs (Intel Xeon).", "r²SCAN single point with electric field gradients on a coarser k-mesh as a check (5 atoms, 1,323 k-points): 13 s on 4 vCPUs (Intel Xeon).", "Together these used 4.7 vCPU-minutes."]}}